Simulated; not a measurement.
{"formula": "MgMnSnS4", "space_group": "Imma", "property": "orbital make-up of the electronic states", "method": {"name": "r²SCAN, with Löwdin's projections of the states", "program": "our DFT code", "known_error": "In our tests on 61 crystals, our DFT code and VASP agreed within 0.05 eV on a centre and 1 point on a share nine times in ten, but another choice of orbitals often changes a share by 10 to 60% of itself, and typically moves a centre by 0.1 eV, or by 0.3 for an early metal's d and 0.7 for a metal's p."}, "notes": ["Our DFT code projects the states on free atoms' orbitals, made orthogonal by Löwdin's method, and our own script averages over energy, so counts and shares are approximate.", "A shell's centre is the mean energy of the middle 80% of its filled states, over all its element's atoms, and its marks are the means around their 10% and 90% points. Its count includes its share of the bonds, so a formally empty shell has one too.", "Energies are from the Fermi level, and states are counted down to −12 eV, or −17 for Sn 5s, Sn 5p and S 3p. A shell may have gaps between its marks, so its centre is a mean and needn't be a level. Weight in a distant band can pull a mark far out, and the centre too.", "Densities of states are of both spins, and are converged to about 5%, except beside narrow peaks and in dips. Those at the Fermi level are averaged over about 0.1 eV, so beside a steep edge they take in its tail.", "The rest of the states lies in shells that aren't named, such as most elements' outer s, or in no orbital, as between the atoms. Most metals' empty p shells aren't projected on, so their neighbours' counts and shares take in part of that weight.", "These states are calculated without spin–orbit coupling, which would split Sn 5p.", "The remaining notes are on the crystal's structure and ground state.", "r²SCAN can give a metal moments that are too large, or that the real one lacks, and can choose the wrong order."], "caution": "The crystal's structure or ground state is in some doubt; see the notes after the results.", "structure": {"cell": {"a": 7.475, "b": 7.615, "c": 10.586}, "sites": [["Mg", "4e", 0, 0.25, 0.6424], ["Mn", "4c", 0.25, 0.25, 0.25], ["Sn", "4a", 0, 0, 0], ["S", "8h", 0, 0.0211, 0.2375], ["S", "8i", 0.2387, 0.25, 0.0049]], "relaxed_in": "r²SCAN", "starting_structure": "a calculated one from the Alexandria database"}, "values": {"filled_shells": {"Mn 3d": {"electrons_per_atom": 5.3, "centre_eV": -2.95, "lower_mark_eV": -4.5, "upper_mark_eV": -0.9}, "Sn 5s": {"electrons_per_atom": 1.2, "centre_eV": -9.02, "lower_mark_eV": -14.6, "upper_mark_eV": -6.4}, "Sn 5p": {"electrons_per_atom": 2.0, "centre_eV": null, "lower_mark_eV": null, "upper_mark_eV": -3.3}, "S 3p": {"electrons_per_atom": 5.0, "centre_eV": -3.4, "lower_mark_eV": -5.7, "upper_mark_eV": -1.6}}, "states_at_the_fermi_level_per_eV_per_atom": 0.1, "mean_states_per_eV_per_atom_in_ranges_from_the_fermi_level": {"−1.5 to 0 eV": 0.19, "−0.3 to 0 eV": 0.11, "0 to 0.3 eV": 0.054, "0 to 1.5 eV": 0.19}, "shares_at_the_fermi_level_percent": {"S 3p": 63, "Mn 3d": 25, "Sn 5s": 7, "the rest": 4}, "states_at_the_fermi_level_per_eV_per_atom_of_its_element": {"Mn 3d": 0.18, "Sn 5s": 0.049, "Sn 5p": 0.003, "S 3p": 0.11}}, "ground_state": {"method": "r²SCAN", "program": "our DFT code", "energy_above_hull_meV_per_atom": 37, "magnetic_order": "antiferromagnetic"}, "notes_on_the_results": {"notes": ["Part of Sn 5p lies far down, among the s bands, which pull its lower mark down to −13.7 eV, and can pull its centre too, which comes out at −7.26 eV, so neither is given as a value.", "Within 1.5 eV of the Fermi level the density of states, per eV and atom and averaged over about 0.1 eV, is highest (0.81) at −0.60 eV. It stays above half of that from −0.72 to −0.48 eV. Unaveraged, it is under 0.002, as in a gap or a very light band, from about −1.46 to −0.86 eV.", "The remaining notes are on the crystal's structure and ground state.", "The ground state's bands, in r²SCAN, touch or overlap only slightly, and that functional can close a real gap."]}, "run_times": {"this_property": ["Our DFT code, r²SCAN single point with density of states (28 atoms, 100 k-points, 567-point k-mesh for the density of states, spin-polarised): 68 s on 16 vCPUs (AMD EPYC)."]}}